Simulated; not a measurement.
{"title": "Selective deposition: binding and first reactions of MoOF₄ [tetrafluorooxomolybdenum] on bare Pt(111)", "notation": "A star marks what is bound to the surface.", "series": [{"series": "Selective deposition: MoOF₄ [tetrafluorooxomolybdenum] on each surface", "what_changes": "the surface"}, {"series": "Selective deposition: each precursor on bare Pt(111)", "what_changes": "the precursor"}], "method": {"slab": "The slab was cut from the bulk crystal, with 4 atomic layers. The lowest 2 are held at the bulk's places. For this record DFT relaxed all but the 32 held atoms of the slab's 64 (Pt₆₄), in a periodic cell of 11.10 by 11.10 Å at 120° (1.07 nm²) that is 25 Å high.", "dft": "Plane-wave PAW DFT, with a cutoff of 570 eV (around which the plane waves fade out), a 3×3 mesh of k-points centred on Γ, Gaussian smearing of 0.2 eV and a dipole correction. Each gas is one molecule in a box, at the same cutoff. Structures were converged on r²SCAN+rVV10's own forces, to 0.03 eV/Å unless a doubt says otherwise, by our optimiser, in which a learned potential only chooses the next point. Each energy is then a single point with a search for lower electronic states, magnetic ones included. The values in optB88-vdW, rev-vdW-DF2 and RPBE are such single points on r²SCAN+rVV10's structures, and not those methods' own minima or saddles. RPBE has no dispersion term, so can put a state that dispersion binds, as it does a large adsorbed molecule, far too high.", "search_for_poses": "Poses of the whole molecule were proposed by the learned potential PET-MAD-S 1.6.0 and another learned potential, from 208 starts and by brief heating. DFT relaxed 6 of the lowest. The bound state is the lowest that stayed whole, of those and of the reactions' own starts, and a lower one may exist.", "search_for_reactions": "The sorts of reaction were chosen by rule, from the molecule's groups and the face's sites. Each was searched with the potential PET-MAD (PET-MAD-S 1.6, learned from r²SCAN without spin), with D3(BJ) added, from many docked starts at a few sites of each kind and from the lowest poses, by climbing from half-made bonds and by driving them. DFT followed the likeliest paths of the likeliest sorts, going by their tops and by how firmly their products are held. A product is its own path's, and a lower one may lie at another site. A saddle has a negative curvature in DFT, and was followed down on both sides. No barrier was searched for between the gas, the bound state and a path's own start. A lower path, or another reaction altogether, may exist.", "warnings": "The optimiser's points go through the program's interface for dynamics, which can warn of a trajectory's energy whenever the search jumps to an unrelated structure. A real change of electronic state at a given structure shows against its single point, and is then listed as a doubt.", "states": "All of these are r²SCAN+rVV10's, unless a key names another method. An atom's number is its place in the cell, and a bonded neighbour is any atom within about 1.3 times the sum of the covalent radii, which at a saddle can be a mere contact. Energies count from the surface before the step, with any arriving gas far away. An imaginary wavenumber is from DFT's curvature along a direction that the optimiser's model gave, so its size is a lower limit. Where a molecule has no bound empty level, its LUMO is a state of its box. A d band's centre is taken from 10 eV below the Fermi level to 5 eV above. The dipole is the whole cell's, and is positive where its positive end is on top. Positions are those of the molecule and the atoms that hold it, with the vacuum along +z."}, "known_errors": ["This method's transition states missed our check against measurements: r²SCAN+rVV10 put 18 of 19, mostly of small molecules on silicon and metals, lower against the gas than experiments do, and was off by 0.38 eV on average (76% of their mean size, or 3.7 decades in a rate at 250 °C), and rev-vdW-DF2 by 0.30 eV (59%). A second check judged r²SCAN+rVV10's mean errors by pass marks that we fixed beforehand. Its measurements are mostly of small molecules, and its desorptions mostly of weakly bound ones, near 200 K. The 55 free-energy barriers to desorption from metals were 22% off, mostly too high, which passes, but is no better than guessing one value for all (rev-vdW-DF2 was 30% off, mostly too low, and misses). Without Au and Ag r²SCAN+rVV10's error is 32%, which would miss. The 31 on bare oxides and graphite were 18% off, which passes (rev-vdW-DF2 was 29% off, and misses). The 20 prefactors of desorption were 1.5 decades off, mostly too high, which only just passes, but is no better than guessing one value for all. The 16 free-energy barriers to a first reaction on metals were 26% off, mostly too low, which misses (rev-vdW-DF2 was 26% off, mostly too low, and misses). The 14 free-energy barriers to a layer's decomposition on metals were 51% off, mostly too high, which misses, and is no better than guessing one value for all (rev-vdW-DF2 was 50% off, and misses). The worst was four times too high, in a perfect layer that left its fragments no free site, and 3 more layers gave no value. The 10 chances that a precursor reacts at a collision were 4.2 decades off, too high in 8, which misses, and is no better than guessing one value for all (rev-vdW-DF2 was 4.0 decades off, too high in 8, and misses). About half of those references are our estimates from the dose that saturates a face, whereas the calculation is for its best site. The 12 chances that H₂ or CH₄ reacts at a collision with a metal were 1.6 decades off, too high in 12, which passes (rev-vdW-DF2 was 1.0 decades off, too high in 10, and passes). The 43 full layers' densities were 27% off, which misses. On metals the outcome was right for 42 of 43 molecules that react on heating, and 18 of 27 that leave whole, which misses. Another 5 of its slowest cases hadn't ended. No rate was checked for a precursor of Mo, Ru or Hf, on a native oxide, or for any precursor on a layer.", "In r²SCAN+rVV10, 39 bound states moved by 0.02 eV on average (1% of the binding), and by 0.2 eV at most. The tops of 34 fastest reactions moved by 0.11 eV (11% of the barrier): four were lower by 0.1 to 0.5 eV, and three were higher, the worst by 0.8 and 1.2 eV. Once a slower reaction's top fell by 0.5 eV, which made it the fastest. Both searches share their potentials and their rules for sites, so they can miss the same path.", "Outside the rates, energies are electronic ones, extrapolated to no smearing, with no zero-point, thermal or entropy terms and no spin–orbit coupling. They hold for this slab and coverage, and the slab's size wasn't varied for this case.", "The face is one ideal slab, without steps, defects or impurities other than any that its description names, and it carries one such molecule in each cell.", "These are calculated steps on ideal slabs, and no forecast of whether or where a film grows, even where the methods agree. A rule that we built on such steps called 22 of 50 published cases of selective deposition rightly (44%), where always saying “no selectivity” gets 25."], "doubts": ["Some of these results are doubtful; see the notes after them."], "binding": {"value": {"quantity": "adsorption energy, which is negative where it binds. With its sign turned it's the barrier to desorption, if none lies in the way of adsorption", "eV": {"r²SCAN+rVV10": -0.67, "optB88-vdW": -0.53, "rev-vdW-DF2": -0.38, "RPBE": 0.41}, "agreement": "The slab's 3 methods with dispersion agree on the sign, and span 0.29 eV, or 43% of r²SCAN+rVV10's value. RPBE, without dispersion, has the opposite sign to r²SCAN+rVV10."}, "relaxed_poses_above_the_lowest_in_r²SCAN+rVV10_eV": "0.00, 0.00, 0.00, 0.11, 0.13, 0.15. These are the relaxations' own energies, before any search for a lower magnetic state.", "held_by": "1 bond between its Mo and the face's Pt", "shortest_distances_Å": {"its Mo to the face's Pt": 3.26}, "states": {"the surface alone": {"bonded_neighbours_Å": {"Pt49": "9 Pt at 2.78 to 2.79", "Pt54": "9 Pt at 2.78 to 2.79"}, "bader_charges_e": {"Pt49": -0.05, "Pt54": -0.05}, "work_function_eV": 5.82, "d_band_centres_from_the_fermi_level_eV": {"Pt49": -2.43, "Pt54": -2.42}, "dipole_e_Å": 0.0}, "the free molecule": {"bonded_neighbours_Å": {"Mo65": "O66 1.65, F69 1.84, F67 1.84, F68 1.84, F70 1.84", "F70": "Mo65 1.84"}, "bader_charges_e": {"Mo65": 3.0, "F70": -0.58}, "homo_lumo_gap_eV": {"r²SCAN+rVV10": 4.72}}, "the bound molecule": {"bonded_neighbours_Å": {"Pt49": "9 Pt at 2.77 to 2.79", "Pt54": "9 Pt at 2.77 to 2.80, Mo65 3.26", "Mo65": "O66 1.65, F67 1.85, F68 1.85, F69 1.86, F70 1.86, Pt54 3.26", "F70": "Mo65 1.86"}, "bader_charges_e": {"Pt49": -0.01, "Pt54": -0.15, "Mo65": 2.96, "F70": -0.61, "sum over the atoms from the gas": -0.15}, "work_function_eV": 5.99, "dipole_e_Å": -0.1}}, "vibrations": {"method": "r²SCAN+rVV10, harmonic, with imaginary wavenumbers written as negative", "moving_atoms": "F4MoO", "zero_point_energy_less_the_reactants_eV": -0.0, "wavenumbers_per_cm": [1058, 673, 672, 646, 591, 306, 295, 295, 230, 211, 208, 149, 74, 74, 48, 14, 5, -7]}, "positions_Å": "Pt49 0.00 6.40 12.79; Pt54 1.39 8.81 12.81; Mo65 1.38 8.69 16.07; O66 1.38 8.68 17.72; F67 0.05 9.92 15.67; F68 2.61 10.03 15.68; F69 2.71 7.47 15.65; F70 0.16 7.36 15.65"}, "reactions": [{"sort": "scission of its Mo–O bond", "equation": "MoOF₄ → MoF₄* + O*", "reacting_bonds": {"where_the_path's_search_began": "with the molecule's Mo brought to a Pt atom bonded to nine Pt, and its O to a Pt atom bonded to nine Pt", "bonds_to_break": ["Mo65–O66"], "pairs_that_the_search_drew_together": ["Mo65–Pt60", "O66–Pt57"]}, "outcome": "One saddle was found on the path.", "doubts": ["Some of these results are doubtful; see the notes after them."], "values": [{"quantity": "barrier, from the bound molecule to the highest saddle", "eV": {"r²SCAN+rVV10": 1.13, "optB88-vdW": 1.43, "rev-vdW-DF2": 1.35, "RPBE": 1.95}, "agreement": "The slab's 3 methods with dispersion span 0.30 eV, or 27% of r²SCAN+rVV10's value."}, {"quantity": "energy of the highest saddle, from the reactants apart", "eV": {"r²SCAN+rVV10": 0.47, "optB88-vdW": 0.9, "rev-vdW-DF2": 0.96, "RPBE": 2.35}, "agreement": "The slab's 3 methods with dispersion agree on the sign, and span 0.49 eV, or 104% of r²SCAN+rVV10's value. RPBE, without dispersion, has the same sign as r²SCAN+rVV10."}, {"quantity": "reaction energy with all the products on the surface, from the reactants apart", "eV": {"r²SCAN+rVV10": -0.17, "optB88-vdW": 0.26, "rev-vdW-DF2": 0.32, "RPBE": 1.66}, "agreement": "The slab's 3 methods with dispersion disagree on the sign, and span 0.49 eV, or 288% of r²SCAN+rVV10's value. RPBE, without dispersion, has the opposite sign to r²SCAN+rVV10."}], "states": [{"state": "the path's start", "is": "a minimum", "energy_eV": 0.09, "lengths_Å": {"Mo65–O66": 1.86, "Mo65–Pt60": 2.71, "O66–Pt57": 2.15}, "bonded_neighbours_Å": {"Pt57": "O66 2.15, 9 Pt at 2.69 to 2.95", "Pt60": "Mo65 2.71, 9 Pt at 2.76 to 2.87", "Mo65": "F69 1.85, F70 1.85, F68 1.86, F67 1.93, O66 1.86, Pt60 2.71, Pt56 2.86", "O66": "Mo65 1.86, Pt56 2.13, Pt57 2.15"}, "bader_charges_e": {"Pt57": 0.14, "Pt60": -0.15, "Mo65": 2.71, "O66": -0.87, "sum over the atoms from the gas": -0.49}, "work_function_eV": 6.38, "dipole_e_Å": -0.33, "other_bonds_since_the_reactants": "Pt56–Mo65 and Pt56–O66 formed"}, {"state": "the saddle", "is": "a saddle", "energy_eV": 0.47, "lengths_Å": {"Mo65–O66": 2.59, "Mo65–Pt60": 2.44, "O66–Pt57": 2.02}, "imaginary_wavenumber_per_cm": 105, "bonded_neighbours_Å": {"Pt57": "O66 2.02, 9 Pt at 2.67 to 3.07", "Pt60": "Mo65 2.44, 9 Pt at 2.77 to 2.90", "Mo65": "F68 1.84, F69 1.84, F70 1.85, F67 1.88, Pt60 2.44, Pt56 2.84", "O66": "Pt57 2.02, Pt56 2.06, Pt53 2.10"}, "bader_charges_e": {"Pt57": 0.22, "Pt60": -0.24, "Mo65": 2.57, "O66": -0.81, "sum over the atoms from the gas": -0.52}, "work_function_eV": 6.22, "dipole_e_Å": -0.24, "other_bonds_since_the_reactants": "Pt53–O66, Pt56–Mo65 and Pt56–O66 formed"}, {"state": "the path's end", "is": "a minimum", "energy_eV": -0.17, "lengths_Å": {"Mo65–O66": 4.27, "Mo65–Pt60": 2.57, "O66–Pt57": 2.03}, "bonded_neighbours_Å": {"Pt57": "O66 2.03, 9 Pt at 2.71 to 2.97", "Pt60": "Mo65 2.57, 9 Pt at 2.71 to 2.86", "Mo65": "F70 1.85, F68 1.85, F69 1.86, F67 1.87, Pt60 2.57, Pt55 2.70, Pt59 2.74", "O66": "Pt53 2.02, Pt57 2.03, Pt56 2.03"}, "bader_charges_e": {"Pt57": 0.22, "Pt60": -0.17, "Mo65": 2.5, "O66": -0.74, "sum over the atoms from the gas": -0.54}, "work_function_eV": 6.31, "dipole_e_Å": -0.3, "other_bonds_since_the_reactants": "Pt53–O66, Pt55–Mo65, Pt56–O66 and Pt59–Mo65 formed"}], "positions_Å": {"the saddle": "Pt53 2.66 6.45 12.84; Pt56 4.14 3.82 12.88; Pt57 5.63 6.51 12.78; Pt60 6.91 4.02 12.95; Mo65 5.85 3.96 15.15; O66 4.24 5.59 13.93; F67 5.56 2.10 15.33; F68 7.43 3.47 15.96; F69 6.23 5.61 15.85; F70 4.19 4.04 15.96", "the path's end": "Pt53 2.67 6.48 12.84; Pt55 5.58 1.58 12.89; Pt56 4.13 3.92 12.83; Pt57 5.64 6.47 12.84; Pt59 8.32 1.61 12.87; Pt60 6.98 3.97 12.89; Mo65 6.91 2.55 15.03; O66 4.15 5.63 13.93; F67 7.14 0.77 15.55; F68 8.65 2.72 15.65; F69 6.71 4.26 15.74; F70 5.20 2.31 15.70"}, "notes_on_the_results": {"doubts": ["The program warned of the electronic state or energy of the surface before the step (unconfirmed nonmagnetic state).", "The program warned of the electronic state or energy of the path's start (unconfirmed nonmagnetic state).", "The program warned of the electronic state or energy of the saddle (unconfirmed nonmagnetic state).", "The program warned of the electronic state or energy of the path's end (unconfirmed nonmagnetic state)."]}}, {"sort": "scission of its Mo–F bond", "equation": "MoOF₄ → MoOF₃* + F*", "reacting_bonds": {"where_the_path's_search_began": "over one Pt atom", "bonds_to_break": ["Mo65–F68"], "pairs_that_the_search_drew_together": ["Mo65–Pt60", "F68–Pt60"]}, "outcome": "One saddle was found on the path.", "doubts": ["Some of these results are doubtful; see the notes after them."], "values": [{"quantity": "barrier, from the bound molecule to the highest saddle", "eV": {"r²SCAN+rVV10": 0.74, "optB88-vdW": 0.94, "rev-vdW-DF2": 0.92, "RPBE": 1.2}, "agreement": "The slab's 3 methods with dispersion span 0.20 eV, or 27% of r²SCAN+rVV10's value."}, {"quantity": "energy of the highest saddle, from the reactants apart", "eV": {"r²SCAN+rVV10": 0.08, "optB88-vdW": 0.41, "rev-vdW-DF2": 0.54, "RPBE": 1.61}, "agreement": "The slab's 3 methods with dispersion agree on the sign, and span 0.46 eV, about a value near zero. RPBE, without dispersion, has the same sign as r²SCAN+rVV10."}, {"quantity": "reaction energy with all the products on the surface, from the reactants apart", "eV": {"r²SCAN+rVV10": 0.05, "optB88-vdW": 0.35, "rev-vdW-DF2": 0.49, "RPBE": 1.51}, "agreement": "The slab's 3 methods with dispersion agree on the sign, and span 0.44 eV, about a value near zero. RPBE, without dispersion, has the same sign as r²SCAN+rVV10."}], "states": [{"state": "the saddle", "is": "a saddle", "energy_eV": 0.08, "lengths_Å": {"Mo65–F68": 2.84, "Mo65–Pt60": 2.47, "F68–Pt60": 3.22}, "imaginary_wavenumber_per_cm": 89, "bonded_neighbours_Å": {"Pt60": "Mo65 2.47, 9 Pt at 2.79 to 2.89", "Mo65": "O66 1.66, F69 1.84, F70 1.84, F67 2.02, Pt60 2.47", "F68": "Pt61 1.97"}, "bader_charges_e": {"Pt60": -0.28, "Mo65": 2.62, "F68": -0.59, "sum over the atoms from the gas": -0.46}, "work_function_eV": 6.46, "dipole_e_Å": -0.38, "other_bonds_since_the_reactants": "Pt56–F67 and Pt61–F68 formed"}, {"state": "the path's end", "is": "a minimum", "energy_eV": 0.05, "lengths_Å": {"Mo65–F68": 3.32, "Mo65–Pt60": 2.46, "F68–Pt60": 3.5}, "bonded_neighbours_Å": {"Pt60": "Mo65 2.46, 9 Pt at 2.79 to 2.90", "Mo65": "O66 1.66, F70 1.85, F69 1.85, F67 1.96, Pt60 2.46", "F68": "Pt61 1.95"}, "bader_charges_e": {"Pt60": -0.28, "Mo65": 2.63, "F68": -0.57, "sum over the atoms from the gas": -0.47}, "work_function_eV": 6.53, "dipole_e_Å": -0.42, "other_bonds_since_the_reactants": "Pt56–F67 and Pt61–F68 formed"}], "notes_on_the_results": {"doubts": ["Its product is only a shoulder just past the saddle, and no settled form of it was found.", "The program warned of the electronic state or energy of the surface before the step (unconfirmed nonmagnetic state).", "The program warned of the electronic state or energy of the path's start (unconfirmed nonmagnetic state).", "The program warned of the electronic state or energy of the saddle (unconfirmed nonmagnetic state).", "The program warned of the electronic state or energy of the path's end (unconfirmed nonmagnetic state)."]}}], "rates": {"about": "Rates are by transition-state theory, from each named method's energies on r²SCAN+rVV10's structures, with a value for each temperature. The spread is the range of the methods' logarithms. rev-vdW-DF2 and optB88-vdW are close kin, so their agreement shows little. Gases are ideal, with their translation, rigid rotation, symmetry number and spin. Calculated vibrations are r²SCAN+rVV10's harmonic ones, of the whole molecule and of the surface's light atoms that it engages. A small imaginary one counts as real, and any under 50 cm⁻¹ is raised to that. Estimated vibrations come from a rule of ours, which turns a gas's rigid motions into soft vibrations and is fitted to calculated ones, so their prefactors are only typical ones. On 919 calculated states, most of them outside that fit, it misses the free energy's thermal part by 12% on average (about 13-fold in a rate at 280 °C), and by far more with bulky ligands, so it's shifted to match a like calculated state where there is one. Every site is taken to cover 0.2 nm², to match the calculated one, to ignore its neighbours and to trap each molecule that strikes it while it's empty. Desorption follows from that by detailed balance. “At once” marks a constant over kT/h, about 10¹³ s⁻¹, where this theory fails and no spread is given. A reaction's rate is how fast an unreacted site is converted for good, if that were its only reaction. A product can fall back until its by-product leaves, or until a further step uses it up, which is assumed to take a second. Only the time that a site spends unreacted is counted, so a rate can exceed that step's. The rate includes the wait for a molecule, so it can't exceed the collisions, and methods that all reach that limit may still differ on the barrier. Tunnelling, other conformers and a weakly bound molecule's free gliding are left out, so the spread isn't the whole error. These are single steps on an ideal face, and not rates of growth.", "celsius": [150, 250, 350, 450], "gas_pressure_Pa": 10, "log10_collisions_with_a_site_per_second": [4.3, 4.2, 4.2, 4.2], "the_whole_molecule": {"vibrations": "calculated", "entropy_of_adsorption_J_per_mol_K_at_250_C_and_1_bar": -152, "desorption": {"log10_prefactor_per_second_at_250_C": 15.9, "arrhenius_activation_energy_eV_at_250_C": {"r²SCAN+rVV10": 0.56, "optB88-vdW": 0.42}, "log10_rate_constant_per_second": {"r²SCAN+rVV10": [9.2, 10.5, 11.4, 12.0], "rev-vdW-DF2": [12.6, "at once", "at once", "at once"], "optB88-vdW": [10.9, 11.9, 12.5, 12.9], "spread": [3.4, null, null, null]}}, "log10_share_of_sites_taken_if_it_did_not_react": {"r²SCAN+rVV10": [-5.0, -6.3, -7.2, -7.8], "rev-vdW-DF2": [-8.3, -9.0, -9.5, -9.8], "optB88-vdW": [-6.6, -7.6, -8.3, -8.8], "spread": [3.3, 2.7, 2.3, 2.0]}}, "reactions": [{"equation": "MoOF₄ → MoF₄* + O*", "note": "By r²SCAN+rVV10 at 150 °C its product mostly falls back, so its rate rests on the assumed further step, and would be higher if that is quicker, as when its parts move apart on the metal or one of them desorbs.", "vibrations": "calculated and estimated", "over_its_transition_state_from_the_bound_molecule": {"log10_prefactor_per_second_at_250_C": 12.1, "arrhenius_activation_energy_eV_at_250_C": {"r²SCAN+rVV10": 1.12, "rev-vdW-DF2": 1.34, "optB88-vdW": 1.42}, "log10_rate_constant_per_second": {"r²SCAN+rVV10": [-1.3, 1.3, 3.0, 4.3], "rev-vdW-DF2": [-3.8, -0.8, 1.3, 2.8], "optB88-vdW": [-4.8, -1.6, 0.6, 2.2], "spread": [3.5, 2.9, 2.4, 2.1]}}, "log10_reverse_rate_constant_per_second": {"r²SCAN+rVV10": [4.6, 6.0, 7.0, 7.7], "rev-vdW-DF2": [4.5, 5.9, 6.9, 7.6], "optB88-vdW": [4.5, 5.9, 6.9, 7.6], "spread": [0.1, 0.1, 0.1, 0.1]}, "log10_rate_of_first_reaching_its_product_per_site_per_second": {"r²SCAN+rVV10": [-6.2, -5.0, -4.2, -3.5], "rev-vdW-DF2": [-12.1, -9.8, -8.2, -7.0], "optB88-vdW": [-11.4, -9.2, -7.7, -6.6], "spread": [5.9, 4.8, 4.0, 3.5]}, "log10_rate_per_site_per_second_if_it_were_the_only_reaction": {"r²SCAN+rVV10": [-10.8, -11.0, -11.2, -11.3], "rev-vdW-DF2": [-16.6, -15.7, -15.1, -14.6], "optB88-vdW": [-15.9, -15.2, -14.6, -14.2], "spread": [5.8, 4.7, 3.9, 3.3]}}, {"equation": "MoOF₄ → MoOF₃* + F*", "note": "By r²SCAN+rVV10 at 150 °C its product mostly falls back, so its rate rests on the assumed further step, and would be higher if that is quicker, as when its parts move apart on the metal or one of them desorbs.", "vibrations": "calculated", "over_its_transition_state_from_the_bound_molecule": {"log10_prefactor_per_second_at_250_C": 12.1, "log10_rate_constant_per_second": {"r²SCAN+rVV10": [3.4, 5.0, 6.2, 7.0], "rev-vdW-DF2": [1.3, 3.3, 4.7, 5.8], "optB88-vdW": [1.0, 3.2, 4.6, 5.6], "spread": [2.4, 1.8, 1.6, 1.4]}}, "log10_rate_per_site_per_second_if_it_were_the_only_reaction": {"r²SCAN+rVV10": [-13.4, -13.1, -12.9, -12.8], "rev-vdW-DF2": [-18.6, -17.3, -16.4, -15.8], "optB88-vdW": [-17.0, -16.0, -15.4, -14.9], "spread": [5.2, 4.2, 3.5, 3.0]}}]}, "notes_on_the_results": {"doubts": ["The program warned of the electronic state or energy of the surface alone (unconfirmed nonmagnetic state).", "The program warned of the electronic state or energy of the bound molecule (unconfirmed nonmagnetic state)."]}, "run_times": ["placing of the adsorbate's starts, by geometry alone: 3 s on 4 vCPUs (Intel Xeon).", "relaxations with a learned potential, and not DFT, 2 runs (70 atoms): 1 to 12 s each on one shared H100.", "anneals by molecular dynamics, and relaxations with a learned potential, and not DFT, 3 runs (70 atoms): 25 to 61 s each on one shared H100.", "search for poses with the learned potential PET-MAD-S 1.6.0 and D3 (70 atoms): 766 s on 16 vCPUs (AMD EPYC).", "r²SCAN+rVV10 relaxation, with the learned potential PET-MAD choosing the steps, 9 runs (64 to 70 atoms): 113 to 537 s each on 16 vCPUs (AMD EPYC, Intel Xeon).", "r²SCAN+rVV10 single point, with a search for lower electronic states, 10 runs (64 to 70 atoms): 1,273 to 7,050 s each on 16 vCPUs (AMD EPYC, Intel Xeon).", "r²SCAN+rVV10 relaxation of a molecule in the DFT code, with the learned potential PET-MAD choosing the steps (6 atoms): 30 s on 8 vCPUs (AMD EPYC).", "r²SCAN+rVV10 single point of a molecule in the DFT code, with a search for lower electronic states (6 atoms): 47 s on 8 vCPUs (AMD EPYC).", "search for the step's paths with the learned potential PET-MAD and D3(BJ), 2 runs (70 atoms): 1,819 to 2,045 s each on 32 vCPUs (AMD EPYC).", "r²SCAN+rVV10 search for saddles and their ends in the DFT code, with the learned potential PET-MAD choosing the steps, 2 runs (70 atoms): 2,290 to 4,500 s each on 32 vCPUs (AMD EPYC, Intel Xeon).", "rev-vdW-DF2 single point of a molecule in the DFT code, with a search for lower electronic states (6 atoms): 29 s on 8 vCPUs (AMD EPYC).", "optB88-vdW single point of a molecule in the DFT code, with a search for lower electronic states (6 atoms): 25 s on 8 vCPUs (AMD EPYC).", "RPBE single point of a molecule in the DFT code, with a search for lower electronic states (6 atoms): 22 s on 8 vCPUs (Intel Xeon).", "rev-vdW-DF2 single point, with a search for lower electronic states, 2 runs (64 to 70 atoms): 296 to 475 s each on 16 vCPUs (AMD EPYC).", "optB88-vdW single point, with a search for lower electronic states, 2 runs (64 to 70 atoms): 306 to 393 s each on 16 vCPUs (AMD EPYC).", "RPBE single point, with a search for lower electronic states, 2 runs (64 to 70 atoms): 272 to 431 s each on 16 vCPUs (AMD EPYC).", "rev-vdW-DF2 single points on 3 structures in the DFT code, with a search for lower electronic states, 2 runs (70 atoms): 1,479 to 3,367 s each on 16 vCPUs (AMD EPYC, Intel Xeon).", "optB88-vdW single points on 3 structures in the DFT code, with a search for lower electronic states, 2 runs (70 atoms): 1,195 to 1,239 s each on 16 vCPUs (AMD EPYC).", "RPBE single points on 3 structures in the DFT code, with a search for lower electronic states, 2 runs (70 atoms): 1,282 to 1,598 s each on 16 vCPUs (AMD EPYC, Intel Xeon).", "r²SCAN+rVV10 force constants by finite differences in the DFT code, 6 runs (70 atoms): 851 to 3,503 s each on 16 vCPUs (AMD EPYC, Intel Xeon).", "r²SCAN+rVV10 force constants by finite differences in the DFT code (6 atoms): 301 s on 8 vCPUs (Intel Xeon)."]}